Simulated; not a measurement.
{"formula": "CaPtF6", "space_group": "R-3", "property": "surface energy and band edges", "of": {"face": "(0 0 0 1)", "termination": "half a plane of Ca, with 3 F at 1.33 Å beneath it as cut"}, "method": {"name": "r²SCAN on a slab", "program": "dft"}, "notes": ["The cut leaves half of one plane on each side, and a face that ends in a whole plane can have very different values.", "The cut breaks 12.7 Ca–F (2.26 Å) bonds per nm², for the two new faces together.", "The slab is bare and stoichiometric. A learned potential (PET-OMat) chose its cut and starting positions, from which r²SCAN relaxed it, with its middle held.", "The values leave out spin–orbit coupling.", "The remaining notes are on the crystal's structure and ground state.", "In our tests on compounds of Rh, Ir, Pd, Pt or Au with oxygen or a halogen, the gap in r²SCAN was typically 30 to 50% narrower than HSE06's, which may itself be too wide.", "With spin–orbit coupling a gap in r²SCAN is usually too narrow, so it needn't be nearer the real one than the gap without."], "caution": "Some of these results are doubtful; see the notes after them.", "structure": {"cell": {"a": 5.222, "c": 14.867}, "sites": [["Ca", "3a", 0, 0, 0], ["Pt", "3b", 0, 0, 0.5], ["F", "18f", 0.0329, 0.3673, 0.2437]], "relaxed_in": "r²SCAN", "starting_structure": "a measured one from the Crystallography Open Database", "slab": {"atoms": 48, "thickness_A": 14.9, "surface_cell": {"a": 5.22, "b": 9.04, "gamma": 90.0}}}, "values": {"surface_energy_J_per_m2": null, "ionisation_energy_eV": null, "electron_affinity_eV": null}, "ground_state": {"method": "r²SCAN", "program": "dft", "energy_above_hull_meV_per_atom": 0, "magnetic_order": "none"}, "notes_on_the_results": {"notes": ["More than 3.5 Å below the face, neighbouring atoms move 0.5 Å against each other as the slab relaxes, so it may no longer be a piece of this crystal. So its figures are unreliable, and none is given as a value."], "on_the_method": {"known_error": "None applies, since it gives no value."}}, "run_times": {"this_property": ["The learned potential PET-OMat, first guess at the structure, which DFT may not use (8 atoms): 10 s on 4 vCPUs (Intel Xeon).", "The learned potential PET-OMat, screening and relaxations of candidate slabs, 3 runs (at most 128 atoms): from 2.2 min (1 face) to 15 min (14 faces) on 16 vCPUs (AMD EPYC), summing to 20 min.", "r²SCAN relaxation in a fixed cell, 4 runs (cell with vacuum): from 14 s (24 atoms, 12 k-points, 7 steps) to 47 s (48 atoms, 8 k-points, 10 steps) on 16 vCPUs (AMD EPYC), summing to 2.2 min.", "r²SCAN single point, 4 runs (cell with vacuum): from 11 s (24 atoms, 16 k-points) to 25 s (48 atoms, 8 k-points) on 16 vCPUs (AMD EPYC), summing to 76 s.", "r²SCAN single point, 4 runs: from 8 s (8 atoms, 112 k-points) to 19 s (24 atoms, 9 k-points, cell with vacuum) on 4 vCPUs (AMD EPYC), summing to 58 s.", "r²SCAN single point with band energies (40 atoms, 16 k-points, bands at 38 k-points, cell with vacuum): 47 s on 16 vCPUs (AMD EPYC).", "r²SCAN single point with band energies, 2 runs (8 atoms, bands at 1 k-point): 5 s (4×4×4 k-mesh) and 6 s (50 k-points) on 4 vCPUs (AMD EPYC).", "HSE06 single point with band energies (8 atoms, 50 k-points, bands at 3 k-points): 9 s on 16 vCPUs (AMD EPYC).", "HSE06 single point (24 atoms, 9 k-points, cell with vacuum): 4.5 min on 16 vCPUs (AMD EPYC).", "Together these used 7.8 vCPU-hours.", "These runs were for 3 cuts of its faces together."]}}